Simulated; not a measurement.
{"formula": "Hf4SbAsP2", "space_group": "P-6m2", "property": "electric field gradients and quadrupole couplings", "method": {"name": "r²SCAN", "program": "dft", "known_error": "In our tests on 74 crystals, 83 quadrupole couplings of various elements lay typically 10% from the measured ones, and within 25% four times in five, though small ones can be far off."}, "notes": ["The gradients are for atoms at rest. Vzz is the tensor's principal value of largest size. A coupling is the size of eQVzz/h, for the isotope's tabulated quadrupole moment Q (Stone, IAEA, INDC(NDS)-0833, 2021). A site's number counts its element's sites in the structure's order.", "Spin–orbit coupling is left out, which can move the gradients at and beside Hf and Sb. In our tests it moved some heavy elements' by next to nothing, and Bi's in Bi₂Se₃ by over half."], "caution": "Some of these results are doubtful; see the notes after them.", "values": {"sites": {"Hf1": {"Vzz_1e21_V_per_m2": -7.89, "asymmetry": 0.0, "isotope": "177Hf", "quadrupole_coupling_size_MHz": 643, "highest_NQR_line_MHz": 138}, "Hf2": {"Vzz_1e21_V_per_m2": -3.98, "asymmetry": 0.0, "isotope": "177Hf", "quadrupole_coupling_size_MHz": 325, "highest_NQR_line_MHz": 69.6}, "Sb": {"Vzz_1e21_V_per_m2": -2.31, "asymmetry": 0.0, "isotope": "121Sb", "quadrupole_coupling_size_MHz": 30.4, "highest_NQR_line_MHz": 9.11}, "As": {"Vzz_1e21_V_per_m2": -1.26, "asymmetry": 0.0, "Vzz_axis": "along c", "isotope": "75As", "quadrupole_coupling_size_MHz": 9.47, "highest_NQR_line_MHz": 4.73}, "P": {"Vzz_1e21_V_per_m2": 0.52, "asymmetry": 0.0}}}, "structure": {"cell": {"a": 3.755, "c": 12.841}, "sites": [["Hf", "2g", 0, 0, 0.3661], ["Hf", "2h", "1/3", "2/3", 0.1521], ["Sb", "1a", 0, 0, 0], ["As", "1d", "1/3", "2/3", 0.5], ["P", "2i", "2/3", "1/3", 0.2581]], "relaxed_in": "r²SCAN", "starting_structure": "a calculated one from the Open Quantum Materials Database"}, "ground_state": {"method": "r²SCAN", "program": "dft", "energy_above_hull_meV_per_atom": 4, "magnetic_order": "none"}, "notes_on_the_results": {"notes": ["By Löwdin's projections, As's p orbital along the axis of Vzz holds 1.31 electrons, and the two across it 1.28 each on average. These counts move charge from anions to cations, so they compare only between sites with like neighbours, and to about 0.03 electron. In our tests an imbalance of under 0.2 electron followed the gradient poorly.", "At Hf1, Hf2, Sb and P, a coarser mesh of k-points may change the gradient by up to a quarter, or by 0.04 × 10²¹ V/m² where it is small."]}, "run_times": {"this_property": ["r²SCAN single point with electric field gradients (8 atoms, 3,388 k-points): 23 s on 16 vCPUs (AMD EPYC).", "r²SCAN single point with electric field gradients (8 atoms, 1,445 k-points): 37 s on 4 vCPUs (AMD EPYC).", "r²SCAN single point (8 atoms, 676 k-points): 38 s on 4 vCPUs (AMD EPYC).", "Together these used 11 vCPU-minutes."]}}